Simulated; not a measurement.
{"formula": "Fr2NiH4", "space_group": "P4_2/mnm", "property": "electric field gradients and quadrupole couplings", "method": {"name": "r²SCAN", "program": "our DFT code", "known_error": "In our tests on 74 crystals, 83 quadrupole couplings of various elements lay typically 10% from the measured ones, and within 25% four times in five, though small ones can be far off."}, "notes": ["The gradients are for atoms at rest. Vzz is the tensor's principal value of largest size. A coupling is the size of eQVzz/h, for the isotope's tabulated quadrupole moment Q (Stone, IAEA, INDC(NDS)-0833, 2021). A site's number counts its element's sites in the structure's order.", "The gradient at Ni is less sure than the known error says. In our repeats of gradients over 0.3 × 10²¹ V/m² that passed our other checks, our DFT code's and VASP's sizes differed by over a quarter at 17 of 48 sites of Ni and 12 of 44 of Ir, against 4% of all others.", "We haven't compared a gradient at Fr with measurement, so the known error doesn't cover it.", "Our tests had no ²H.", "The values leave out spin–orbit coupling.", "The remaining notes are on the crystal's structure and ground state.", "Nearly all the compounds of Fr from which the hull is built are copies of like elements' compounds, so a missing competing phase is likelier than usual.", "The gap in r²SCAN is typically 20 to 30% too narrow, by our tests."], "caution": "Some of these results are doubtful; see the notes after them.", "structure": {"cell": {"a": 6.18, "c": 8.833}, "sites": [["Fr", "4d", 0, 0.5, 0.25], ["Ni", "2a", 0, 0, 0], ["H", "4e", 0, 0, 0.1726], ["H", "4f", 0.1747, 0.1747, 0]], "relaxed_in": "r²SCAN", "starting_structure": "a guess, made by putting other elements into another crystal's structure, with its cell estimated from like compounds, by learned potentials and a fit to DFT's volumes"}, "values": {"sites": {"Fr": {"Vzz_1e21_V_per_m2": 9.09, "asymmetry": 0.0}, "Ni": {"Vzz_1e21_V_per_m2": 0.81, "asymmetry": 0.85, "isotope": "61Ni", "quadrupole_coupling_size_MHz": 3.19, "highest_NQR_line_MHz": 1.77}, "H1": {"Vzz_1e21_V_per_m2": 1.05, "asymmetry": 0.09, "Vzz_axis": "along c (towards a neighbouring Ni)", "isotope": "2H", "quadrupole_coupling_size_MHz": 0.073, "highest_NQR_line_MHz": 0.056}, "H2": {"Vzz_1e21_V_per_m2": 1.04, "asymmetry": 0.09, "Vzz_axis": "at right angles to c (towards a neighbouring Ni)", "isotope": "2H", "quadrupole_coupling_size_MHz": 0.072, "highest_NQR_line_MHz": 0.056}}}, "ground_state": {"method": "r²SCAN", "program": "our DFT code", "energy_above_hull_meV_per_atom": 0, "magnetic_order": "none"}, "notes_on_the_results": {"notes": ["Where the asymmetry is near 1, Vzz's sign and axis say little."]}, "run_times": {"this_property": ["Our DFT code, r²SCAN single point with electric field gradients (14 atoms, 108 k-points): 8 s on 4 vCPUs (AMD EPYC)."]}}